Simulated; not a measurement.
{"formula": "FeCr2O4", "space_group": "Fd-3m", "property": "the elastic constants, and the bulk, shear and Young's moduli, in a hybrid", "method": {"name": "small strains in a hybrid, starting from the crystal as relaxed in PBE0", "program": "dft", "run_in": "PBE0", "as_run": ["The DFT code strained the relaxed crystal in PBE0. Its stresses aren't corrected for its coarse k-mesh, since r²SCAN may not hold this insulator's state."], "in_general": "The crystal is strained slightly along each independent direction, in the hybrid that relaxed it and its own magnetic order. Each cell's atoms are relaxed on a coarse k-mesh, and r²SCAN's change of stress on a fine one corrects for that, except in a magnetic or correlated insulator, or where a strain nearly closes r²SCAN's gap. The moduli are Hill's means at 0 K. The DFT code relaxes the crystal and each strained cell's atoms, and gives the stresses. Our own scripts combine them and fit the constants."}, "notes": ["The DFT code strained the relaxed crystal in PBE0. Its stresses aren't corrected for its coarse k-mesh, since r²SCAN may not hold this insulator's state."], "structure": {"origin_choice": 2, "cell": {"a": 8.368}, "sites": [["Fe", "8a", 0.125, 0.125, 0.125], ["Cr", "16d", 0.5, 0.5, 0.5], ["O", "32e", 0.2628, 0.2628, 0.2628]], "relaxed_in": "PBE0", "starting_structure": "a measured one from the Crystallography Open Database"}, "values": {"bulk_modulus_in_GPa": 197, "shear_modulus_in_GPa": 69, "Young's_modulus_in_GPa": 186}, "notes_on_the_results": {"notes": ["Elastic constants in GPa (atoms relaxed under strains of about 1%, averaged over magnetic domains): C₁₁ = 258, C₁₂ = 167, C₄₄ = 91.1.", "A polycrystal, by Hill's mean: bulk modulus 197 GPa, shear modulus 69.2 GPa, Young's modulus 186 GPa, Poisson's ratio 0.34."]}, "run_times": {"this_calculation": ["PBE0 relaxation in a fixed cell for the elastic constants, 13 runs (28 atoms, 32 k-points, spin-polarised): from 60 min to 3.6 h (both of those: 7 steps) on 16 vCPUs, summing to 22 h."]}}